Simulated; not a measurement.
{"formula": "La6GeP2Se3", "space_group": "C2/m", "property": "optical response and colour of a metal", "method": {"name": "r²SCAN+rVV10", "program": "dft", "known_error": "In our tests on 21 metals, its reflectance near 633 nm missed the measured one by 4 percentage points in the median, but by 19 to 28 in copper, TiN and AuAl₂, and in an earlier test by 38 in VN."}, "notes": ["The spectrum is that of independent particles, without local fields or spin–orbit coupling. The free electrons' damping isn't calculated, but taken as 0.1 eV. The transitions between bands are smeared by 0.1 eV, and their lifetimes, which would smooth peaks and dips, are left out.", "A reflectance is a flat surface's at normal incidence, and the colour is that of its mirror reflection in daylight. They and ε are means over polarisations. The film is free-standing and has that mean ε, and the sunlight is AM1.5G. The sphere is far smaller than the wavelength, and a value for a range is a mean over photon energy. The dip is the lowest clear local minimum from 390 to 750 nm, and its place is only rough.", "r²SCAN+rVV10 misplaces the f levels of La, so the transitions from or to them are unreliable.", "The lowest plasmon is taken as the first energy at which ε₁ rises through zero with an ε₂ under 2, or under 5 if that zero is sharp. The strongest peak of energy loss can lie far higher. Over 8 eV ε₁ often grazes zero, so the plasmon can be many eV wide, and another zero could have counted. Its energy hasn't been tested against measurement."], "values": {"unscreened_plasma_energy_of_free_electrons_eV": 3.57, "least_unscreened_plasma_energy_over_polarisations_eV": 3.4, "polarisation_of_plasmon_and_onset": "none, as they are those of the mean ε", "lowest_plasmon_eV": 11.76, "interband_onset_eV": null, "reflectance_percent": {"450 nm": 30, "550 nm": 24, "633 nm": 22, "650 nm": 22}, "permittivity_at_633_nm": {"ε1": 4.7, "ε2": 4.2}, "dip_in_reflectance": {"wavelength_nm": 610, "reflectance_percent": 21}, "interband_ε2": {"0.5 eV": 2.3, "0.75 eV": 1.5, "1 eV": 2.0, "1.25 eV": 4.1, "1.5 eV": 5.0, "2 eV": 3.8, "3 eV": 7.0, "5 eV": 7.7}, "colour_CIELAB": {"L*": 56, "a*": -2, "b*": -9, "C*": 9}, "sunlight_absorbed_by_an_opaque_piece_percent": 67, "daylight_through_a_10_nm_film_percent": 62, "width_of_hyperbolic_range_eV": 0.0, "absorption_of_a_small_sphere_in_water_um2_per_um3": {"400 to 700 nm": 11, "700 to 1350 nm": 13}, "mean_interband_ε2_from_800_to_2500_nm": 2.9}, "structure": {"cell": {"a": 18.858, "b": 4.307, "c": 8.661, "beta": 103.74}, "sites": [["La", "4i", 0.1644, 0, 0.0922], ["La", "4i", 0.1701, 0, 0.5745], ["La", "4i", 0.4967, 0, 0.7546], ["Ge", "2a", 0, 0, 0], ["P", "4i", 0.3321, 0, 0.6648], ["Se", "2c", 0, 0, 0.5], ["Se", "4i", 0.3332, 0, 0.1678]], "relaxed_in": "r²SCAN+rVV10", "starting_structure": "a calculated one from the Alexandria database"}, "ground_state": {"method": "r²SCAN+rVV10", "program": "dft", "energy_above_hull_meV_per_atom": 2, "magnetic_order": "none"}, "notes_on_the_results": {"notes": ["The free electrons' plasma energy is 3.57 eV (3.7 along b, 3.6 at 50° from c and 3.4 at 36° from a). The mean ε₁ first rises through zero at 1.07 eV, but with an ε₂ of 3.3 that is too damped to count as a plasmon. With such a loss a zero counts only if its width is under a fifth of its energy, and this one's width is 0.26 eV, which depends on the assumed damping. The lowest zero that is sharp, or has little loss, is the plasmon at 11.76 eV.", "Up to 8 eV, the mean ε₂ of the transitions between bands has local peaks of 5.0 at 1.5 eV, 7.0 at 3.0 eV, 8.5 at 4.4 eV and 8.2 at 7.0 eV. It is already over 1 at 0.3 eV, the lowest energy that is looked at, so no onset is given. A clear window, in which it stays under 1 just above the plasmon, is looked for only where the plasmon lies under 5 eV.", "Between 0.5 and 5 eV, a small sphere of it in water absorbs with its most prominent peak at 0.97 eV, where its cross-section for each volume is 32 μm² per μm³ and ε is −3.5 + 2.3i for the polarisation that absorbs most. By 5 eV that cross-section has risen further, to 40. The sphere's plasmon needs ε₁ near −3.5 and a small ε₂.", "From 6.68 eV to 7.05 eV, ε₁ is negative for one polarisation and positive for another, and that is the widest of several such stretches. But to count as hyperbolic it has to be larger in size than ε₂ in both, and no such range is 0.05 eV wide. Within that stretch it comes nearest at 6.94 eV, where ε is −1.0 + 7.9i along b and 1.2 + 8.5i at 37° from a."]}, "run_times": {"this_property": ["r²SCAN+rVV10 single point with independent-particle optics (12 atoms, 200 k-points, 100-point k-mesh for the optics, 235 bands, k·p interpolation between the k-points): 1.9 min on 16 vCPUs (AMD EPYC)."]}}